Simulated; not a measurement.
{"formula": "Hf3Ti7Ga3Sb3", "space_group": "P-62m", "property": "magnetic ground state among collinear orders", "method": {"name": "r²SCAN", "program": "dft", "known_error": "On metals with no moment on V to Ni or in an f shell in our tests, it told rightly whether a magnet has a net moment or is an antiferromagnet in 4 of 7, gave moments to 7 of 18 that have no magnetic order, and made weak magnets' moments several times too large. Its competing phases and elements may have used any of our builds. Put on one zero, their energies agreed within 0.13 meV per atom in nine of ten, but about one magnetic run in fifty ended in another state."}, "notes": ["The values leave out spin–orbit coupling.", "This is the lowest state found from ten collinear starts."], "structure": {"cell": {"a": 7.964, "c": 5.349}, "sites": [["Hf", "3f", 0.2345, 0, 0], ["Ti", "3g", 0.7423, 0, 0.5], ["Ti", "4h", "1/3", "2/3", 0.2604], ["Ga", "3g", 0.3849, 0, 0.5], ["Sb", "3f", 0.5948, 0, 0]], "relaxed_in": "r²SCAN", "starting_structure": "a calculated one, made by putting other elements into a structure from the Materials Project or the Crystallography Open Database and relaxing it with the learned potential PET-OMat"}, "values": {"magnetic_order": "none", "kind_of_order_is_decided_in_this_method": true, "net_moment_μB_per_formula_unit": 0.0}, "ground_state": {"method": "r²SCAN", "program": "dft", "energy_above_hull_meV_per_atom": 45}}